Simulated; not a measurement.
{"formula": "CsYHgSe3", "space_group": "Cmcm", "property": "relaxed structure and ground state", "method": {"name": "BEEF-vdW", "program": "VASP 6.6.1", "in_general": "The crystal is relaxed with density functional theory in VASP, a plane-wave PAW code, using BEEF-vdW, a nonlocal van der Waals functional that was trained on molecules, solids and surfaces, with spin. DFT starts from a learned potential's guess (PET-MAD or PET-OMat) where that lies near the starting structure, and from the starting structure too where the guess goes far. A few collinear magnetic orders are tried wherever a moment survives, and the relaxation keeps the starting symmetry unless such an order lowers it. All this is at 0 K, for perfectly ordered crystals, without zero-point energy, spin–orbit coupling or a Hubbard U. VASP gives the energies, forces and stresses, and our own optimiser moves the atoms and the cell, with the stress corrected for the finite cutoff."}, "values": {"volume_Å3_per_atom": 33.49, "density_g_per_cm3": 5.45, "formation_energy_eV_per_atom": -1.221, "band_gap_eV": 1.43, "least_direct_gap_eV": 1.43, "magnetic_order": "none"}, "structure": {"cell": {"a": 4.335, "b": 16.47, "c": 11.257}, "sites": [["Cs", "4c", 0, 0.2569, 0.25], ["Y", "4a", 0, 0, 0], ["Hg", "4c", 0, 0.5478, 0.25], ["Se", "4c", 0, 0.9408, 0.25], ["Se", "8f", 0, 0.3821, 0.5387]], "relaxed_in": "BEEF-vdW", "starting_structure": "a measured one from the Crystallography Open Database", "before_relaxation": {"space_group": "Cmcm", "cell": {"a": 4.223, "b": 15.839, "c": 10.997}, "sites": [["Cs", "4c", 0, 0.2563, 0.25], ["Y", "4a", 0, 0, 0], ["Hg", "4c", 0, 0.5472, 0.25], ["Se", "4c", 0, 0.9399, 0.25], ["Se", "8f", 0, 0.3784, 0.5416]]}}, "measured": ["Measured at 153 K: a = 4.223 Å, b = 15.839 Å and c = 10.997 Å (Mitchell et al., Inorganic Chemistry, 2003; COD 4313795). The relaxed volume is 9.3% larger. In the measured cell, the relaxed fractional coordinates put every atom within 0.07 Å of its measured place."], "notes_on_the_results": {"notes": ["Relaxed CsYHgSe₃: space group Cmcm, 12 atoms in the primitive cell, 33.49 Å³ per atom, 5.45 g/cm³", "Neighbours: Cs has 8 Se (2 at 3.72, 2 at 3.85 and 4 at 3.95 Å). Y has 6 Se (4 at 2.94 and 2 at 2.98 Å) [YSe₆ octahedron, angles 85 to 95°]. Hg has 4 Se (2 at 2.64 and 2 at 2.79 Å) [HgSe₄ tetrahedron, angles 102 to 128°]. Se1 has 2 Hg at 2.79 Å, 2 Y at 2.98 Å and 2 Cs at 3.72 Å. Se2 has 1 Hg at 2.64 Å, 2 Y at 2.94 Å and 3 Cs (1 at 3.85 and 2 at 3.95 Å). The shortest Y–Hg distance is 3.64 Å.", "Formation energy: −1.221 eV per atom, from bcc Cs (space group Im-3m), hcp Y (space group P6_3/mmc), fcc Hg (space group Fm-3m, not its usual form; BEEF-vdW hardly binds mercury, so this is a much expanded insulator, and not the metal) and trigonal Se (space group P3_121).", "Magnetism: no moments survive from a start with parallel spins.", "Band gap (BEEF-vdW): 1.43 eV, direct, at Γ."]}, "run_times": {"this_calculation": ["VASP, BEEF-vdW single point, 2 runs (12 atoms): 58 s (20 k-points, spin-polarised, light settings) and 2.5 min (81 k-points) on 16 vCPUs (Intel Xeon).", "The learned potential PET-OMat, finite-difference Hessian to precondition DFT's relaxation (12 atoms): 8 s on 4 vCPUs (Intel Xeon).", "VASP, BEEF-vdW relaxation (12 atoms, 20 k-points, 3 steps): 4.2 min on 16 vCPUs (AMD EPYC).", "VASP, BEEF-vdW single point with band energies (12 atoms, 24 k-points, bands at 53 k-points): 3.7 min on 16 vCPUs (AMD EPYC).", "Together these used 3.0 vCPU-hours."]}}